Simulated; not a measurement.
{"formula": "Rb2PbHf3O8", "space_group": "R3m", "property": "effective masses", "method": {"name": "r²SCAN without spin–orbit coupling or phonons, as the bare bands' conductivity masses, averaged over each edge's carriers at 300 K", "program": "The DFT code and BoltzTraP2 26.3.1"}, "notes": ["A carrier's mass is the harmonic mean over directions.", "The distance to the next band is the least at one k-point, among the states within 0.1 eV of the edge.", "Spin–orbit coupling on its heavy atoms can change the masses markedly.", "Coordinates of k are in the reciprocal axes of the conventional cell.", "The remaining notes are on the crystal's structure and ground state.", "The gap in r²SCAN is typically 20 to 30% too narrow, by our tests.", "With spin–orbit coupling a gap in r²SCAN is usually too narrow, so it needn't be nearer the real one than the gap without."], "caution": "Some of these results are doubtful; see the notes after them.", "values": {"electron_mass_mₑ": 1.1, "electron_masses_by_direction_mₑ": {"in the ab plane": 0.98, "along c": 1.4}, "electron_density_of_states_mass_mₑ": 1.2, "effective_density_of_conduction_states_at_300_K_per_cm3": 3.1e+19, "conduction_bottom_at": "zone-boundary point k = (0, 0, 1.5)", "distance_to_the_next_conduction_band_eV": 0.37, "hole_mass_mₑ": 3.2, "hole_masses_by_direction_mₑ": {"in the ab plane": 6.1, "along c": 1.6}, "hole_density_of_states_mass_mₑ": 8.5, "effective_density_of_valence_states_at_300_K_per_cm3": 6.2e+20, "valence_top_at": "near k = (0, 0.23, 1.44)", "distance_to_the_next_valence_band_eV": 0.16}, "structure": {"cell": {"a": 6.445, "c": 20.487}, "sites": [["Rb", "3a", 0, 0, 0], ["Rb", "3a", 0, 0, 0.3646], ["Pb", "3a", 0, 0, 0.6024], ["Hf", "9b", 0.1695, 0.8305, 0.8303], ["O", "3a", 0, 0, 0.2199], ["O", "3a", 0, 0, 0.7835], ["O", "9b", 0.1479, 0.8521, 0.1141], ["O", "9b", 0.1774, 0.8226, 0.5534]], "relaxed_in": "r²SCAN", "starting_structure": "a calculated one from the Alexandria database"}, "ground_state": {"method": "r²SCAN", "program": "dft", "energy_above_hull_meV_per_atom": 62, "magnetic_order": "none"}, "notes_on_the_results": {"on_the_method": {"known_error": "We have no test on bands as narrow as its holes', whose masses depend strongly on the functional, and whose real carriers often hop as small polarons."}}, "run_times": {"this_property": ["r²SCAN single point with band energies, 2 runs (14 atoms, 50 k-points): 14 s (bands at 1 k-point) and 30 s (bands at 32 k-points) on 4 vCPUs (Intel Xeon).", "r²SCAN single point with band energies, 4 runs (14 atoms, 50 k-points): from 24 s (bands at 154 k-points) to 73 s (bands at 320 k-points) on 16 vCPUs (Intel Xeon), summing to 3.0 min.", "BoltzTraP2, band interpolation and Boltzmann transport (14 atoms, 6 bands, 362 irreducible k-points): 5 s on 4 vCPUs (AMD EPYC).", "Together these used 52 vCPU-minutes."]}}